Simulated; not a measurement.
{"reaction": "GaH2(iBu) → GaH + isobutane", "what": "Reductive elimination of H–iBu from dihydrido(isobutyl)gallium, in the gas", "ligands": {"iBu": "isobutyl"}, "about": "Each species is calculated as one uncharged molecule in vacuum, in its lowest form found, whatever its form in a real solid, liquid or vapour. Molecules are chosen to fill series, and some have never been made.", "series": ["Reductive elimination of H–iBu from MH2(iBu), in the gas", "Reductive elimination of H–X from GaH2X, in the gas"], "method": {"program": "The DFT code, in Gaussian basis sets, with all electrons and scalar relativity (X2C).", "structures": "Shapes, conformers and spins were searched with the learned potential OrbMol-v2. The lowest few of each spin were then relaxed in PBE0-D3(BJ), which also gave the harmonic vibrations. That used x2c-TZVPPall on C and H, and the energies' basis on other atoms.", "energies": "Single points on those structures, each with a search for lower electronic states, in x2c-TZVPPall (quadruple zeta from K on) with added diffuse functions, and with no counterpoise correction. Open shells are unrestricted, and so is a singlet where that lowers it. Each species has the spin that is lowest in ωB97M-V, which is the main method. ωB97M(2) is a double hybrid.", "CCSD(T)": "On restricted Hartree–Fock orbitals, in x2c-TZVPPall, plus MP2's change on going to x2c-QZVPPall with added diffuse functions. Hf to Hg instead have cc-pwCVTZ-PP and cc-pwCVQZ-PP, with core potentials. The valence is correlated, with any shells just under it, and the rest is frozen. It isn't extrapolated to a complete basis.", "thermal_terms": "An ideal gas at 1 bar, of rigid rotors with PBE0-D3(BJ)'s unscaled harmonic vibrations. The entropy of modes under about 100 cm⁻¹ is damped by Grimme's formula. Only one conformer counts, so entropies and free energies of floppy molecules are rough. All the methods share these terms, and the spin–orbit shift.", "charges_and_bond_orders": "Intrinsic charges and spin populations come from the DFT code's own form of intrinsic atomic orbitals, and bond orders are Wiberg–Mayer indices in similar orbitals.", "spin_orbit_coupling": "Only degenerate radicals' first-order lowering is counted, from their PBE0 orbitals, or for a free atom from the DFT code's built-in PBE atom."}, "check_against_measurements": "This reaction counts as unchecked, as the check had too few cases like it. On 16 measured enthalpies of reductive elimination (of H2, CH4, SiH4 or a halogen, mostly from groups 13 and 14), ωB97M-V is off by a mean of 11 kJ/mol (3.7%), and passes the marks that were set beforehand.", "check_of_the_search": "Of 139 random reactions that were searched again, with 2.5 times the effort and other random starts, 0 of 263 species and 2 of 32 saddles came out over 4 kJ/mol lower. The largest fall in a barrier was 41 kJ/mol (13%). The reaction enthalpies moved by a mean of 0.1 kJ/mol (0.04%). That leaves out 1 whose repeat hadn't ended.", "products_less_reactants": {"enthalpy_at_298_K_kJ_per_mol": {"ωB97M-V": 40.5, "PBE0-D3(BJ)": 48.8, "r²SCAN-D4": 58.2, "ωB97M(2)": 46.5, "CCSD(T)": 41.0}, "agreement": "The 5 values agree on its sign. They span 18 kJ/mol, or 44% of ωB97M-V's.", "its_parts_kJ_per_mol": {"ωB97M-V electronic energy": 35.7, "spin–orbit shift": 0.0, "PBE0-D3(BJ) zero-point energy": 2.3, "heating to 298 K": 2.4}, "PBE0-D3(BJ)_entropy_at_298_K_J_per_mol_K": 129, "ωB97M-V_Gibbs_energy_at_1_bar_kJ_per_mol": {"298 K": 2, "500 K": -25, "700 K": -50}, "D3(BJ)_dispersion's_part_of_PBE0's_value_kJ_per_mol": 8.1}, "barrier": {"path": "One step, in the reactant's spin, in which a hydrogen moves from the centre to the ligand, which leaves. No other mechanism was searched, and one may be faster.", "search": "It's the lowest found in 24 tries with the learned potential OrbMol-v2, refined in PBE0-D3(BJ). Only the potential's own saddle, which lies close by, was followed downhill to both sides.", "check_against_measurements": "This reaction counts as unchecked, as the check had too few cases like it. A check on 9 measured activation energies (of β-hydride elimination from alkyls of B, Al and Ga, and of the decay of SiH4, Si2H6 and GeH4) missed its marks, as only 5 gave a saddle in PBE0. With ωB97M-V added for such saddles, 9 of the same cases give one, and ωB97M-V is off by a mean of 10 kJ/mol (6.3%), and most on Si2H6, whose saddle lies under its products. Its changes between like molecules are 83% off, and too few are clear for a verdict.", "from_the_separate_reactants_to_the_saddle_without_tunnelling": {"enthalpy_at_298_K_kJ_per_mol": {"ωB97M-V": 269.0, "PBE0-D3(BJ)": 253.0, "r²SCAN-D4": 239.6, "ωB97M(2)": 270.7, "CCSD(T)": 254.1}, "agreement": "The 5 values agree on its sign. They span 31 kJ/mol, or 12% of ωB97M-V's.", "its_parts_kJ_per_mol": {"ωB97M-V electronic energy": 273.8, "spin–orbit shift": 0.0, "PBE0-D3(BJ) zero-point energy": -4.7, "heating to 298 K": -0.1}, "PBE0-D3(BJ)_entropy_at_298_K_J_per_mol_K": 5, "ωB97M-V_Gibbs_energy_at_1_bar_kJ_per_mol": {"298 K": 267, "500 K": 267, "700 K": 266}, "D3(BJ)_dispersion's_part_of_PBE0's_value_kJ_per_mol": -0.4}, "saddle_in_PBE0-D3(BJ)": {"imaginary_wavenumber_cm⁻¹": 1172, "breaking": [{"bond": "Ga–H", "length_Å": 1.527, "order": 0.79}, {"bond": "Ga–C", "length_Å": 2.366, "order": 0.77}], "forming": [{"bond": "C–H", "length_Å": 1.812, "order": 0.16}], "moving_hydrogen's_intrinsic_charge_e": 0.04, "centre's_intrinsic_charge_e": 0.23, "atoms_Å": "Ga 0.000 0.000 0.000; H -0.375 1.376 -0.575; H 0.770 -1.275 -0.333; C -1.588 -1.084 -2.385; C -0.209 -1.699 -2.586; C 0.007 -2.077 -4.046; C 0.861 -0.761 -2.068; H -1.818 -0.919 -1.319; H -1.660 -0.119 -2.893; H -2.384 -1.731 -2.760; H -0.171 -2.623 -1.993; H 0.988 -2.532 -4.192; H -0.751 -2.787 -4.391; H -0.048 -1.191 -4.684; H 0.895 0.183 -2.614; H 1.856 -1.207 -2.057"}}, "rates": {"method": "Transition-state theory for this one path, with no tunnelling or recrossing. It's capped where the step or its reverse would outrun the collisions of hard spheres 5 Å across. It's the forward rate alone, in the high-pressure limit, so a small molecule at a reactor's pressure can be far slower, and a surface far faster. The rates aren't checked against measurements, and an error of 10 kJ/mol changes one 8-fold at 300 °C. The methods share their entropies, whose error can be tenfold too, and isn't in the spread.", "200 °C": {"log10_of_the_rate_per_s": {"ωB97M-V": -16.5, "PBE0-D3(BJ)": -14.7, "r²SCAN-D4": -13.2, "ωB97M(2)": -16.6, "CCSD(T)": -14.8}, "spread_across_methods_in_powers_of_ten": 3.4, "in_ωB97M-V": {"set_by": "the saddle", "ΔH_kJ_per_mol": 268, "log10_of_the_prefactor_of_exp(−ΔH/RT)_per_s": 13.2}}, "300 °C": {"log10_of_the_rate_per_s": {"ωB97M-V": -11.2, "PBE0-D3(BJ)": -9.7, "r²SCAN-D4": -8.5, "ωB97M(2)": -11.4, "CCSD(T)": -9.8}, "spread_across_methods_in_powers_of_ten": 2.8, "in_ωB97M-V": {"set_by": "the saddle", "ΔH_kJ_per_mol": 268, "log10_of_the_prefactor_of_exp(−ΔH/RT)_per_s": 13.2}}, "400 °C": {"log10_of_the_rate_per_s": {"ωB97M-V": -7.5, "PBE0-D3(BJ)": -6.3, "r²SCAN-D4": -5.2, "ωB97M(2)": -7.6, "CCSD(T)": -6.4}, "spread_across_methods_in_powers_of_ten": 2.4, "in_ωB97M-V": {"set_by": "the saddle", "ΔH_kJ_per_mol": 267, "log10_of_the_prefactor_of_exp(−ΔH/RT)_per_s": 13.2}}}, "species": [{"species": "GaH2(iBu)", "name": "dihydrido(isobutyl)gallium", "formula": "C4H11Ga", "spin": "singlet", "starts_relaxed": {"by the learned potential": 32, "by DFT, until clearly higher": 3}, "in_PBE0-D3(BJ)": {"bonds_to_the_centre": [{"ligand": "H", "count": 2, "distances_Å": {"Ga–H": 1.56}, "bond_order": 0.93, "relaxed_force_constant_N_per_m": 220, "ligand's_intrinsic_charge_e": -0.17}, {"ligand": "iBu", "count": 1, "distances_Å": {"Ga–C": 1.965}, "bond_order": 0.91, "relaxed_force_constant_N_per_m": 223, "ligand's_intrinsic_charge_e": -0.25}], "angles_degrees": {"C–Ga–H": [118, 123], "H–Ga–H": [118]}, "centre's_charge_e": {"intrinsic": 0.57, "Bader": 1.21}, "dipole_moment_D": 0.98, "highest_filled_level_eV": -7.46, "orbital_gap_eV": 6.14, "zero_point_energy_kJ_per_mol": 352.4, "entropy_at_298_K_J_per_mol_K": 363, "strongest_harmonic_infrared_bands_[cm⁻¹,km/mol]": [[724, 73], [773, 182], [1951, 431], [3104, 67], [3115, 62]], "atoms_Å": "Ga 0.000 0.000 0.000; H -1.008 -1.111 0.429; H 0.070 0.391 -1.510; C -0.272 0.824 3.308; C 1.108 0.542 2.732; C 1.496 -0.914 2.940; C 1.185 0.935 1.259; H -0.549 1.873 3.181; H -1.032 0.213 2.811; H -0.313 0.593 4.375; H 1.828 1.158 3.285; H 2.496 -1.118 2.548; H 0.792 -1.579 2.430; H 1.491 -1.180 3.999; H 2.204 0.797 0.876; H 0.979 2.005 1.134"}}, {"species": "GaH", "name": "gallium monohydride", "formula": "HGa", "spin": "singlet", "spins_tried": ["singlet", "triplet"], "starts_relaxed": {"by the learned potential": 14, "by DFT, until clearly higher": 2}, "in_PBE0-D3(BJ)": {"bonds_to_the_centre": [{"ligand": "H", "count": 1, "distances_Å": {"Ga–H": 1.674}, "bond_order": 0.96, "relaxed_force_constant_N_per_m": 145, "ligand's_intrinsic_charge_e": -0.2}], "centre's_charge_e": {"intrinsic": 0.2, "Bader": 0.51}, "dipole_moment_D": 0.47, "highest_filled_level_eV": -5.97, "orbital_gap_eV": 4.27, "zero_point_energy_kJ_per_mol": 9.4, "entropy_at_298_K_J_per_mol_K": 200, "strongest_harmonic_infrared_bands_[cm⁻¹,km/mol]": [[1572, 852]], "atoms_Å": "Ga 0.000 0.000 0.000; H -1.279 0.527 0.943"}}, {"species": "isobutane", "name": "isobutane", "formula": "C4H10", "smiles": "CC(C)C", "spin": "singlet"}], "run_times": ["search over shapes, conformers and spins, with the learned potential OrbMol-v2, 3 runs (2 to 16 atoms): 13 to 89 s each on 4 vCPUs (AMD EPYC).", "PBE0-D3(BJ) relaxations and vibrations, in the DFT code (16 atoms): 187 s on 8 vCPUs (AMD EPYC).", "single points in four functionals, with PBE0's charges and bond orders, in the DFT code, 2 runs (16 atoms): 75 to 167 s each on 8 vCPUs (AMD EPYC).", "PBE0-D3(BJ) relaxations and vibrations, in the DFT code, 2 runs (2 to 14 atoms): 22 to 44 s each on 4 vCPUs (AMD EPYC).", "single points in four functionals, with PBE0's charges and bond orders, in the DFT code, 2 runs (2 to 14 atoms): 22 to 52 s each on 4 vCPUs (AMD EPYC).", "CCSD(T) in a triple-zeta basis, and MP2 in a quadruple-zeta one, in the DFT code, 3 runs (14 to 16 atoms): 26 to 130 s each on 16 vCPUs (AMD EPYC, Intel Xeon).", "CCSD(T) in a triple-zeta basis, and MP2 in a quadruple-zeta one, in the DFT code (2 atoms): 5 s on 4 vCPUs (AMD EPYC).", "search for the saddle point, with the learned potential OrbMol-v2 (16 atoms): 301 s on 4 vCPUs (AMD EPYC).", "PBE0-D3(BJ) saddle search and vibrations, in the DFT code (16 atoms): 137 s on 8 vCPUs (AMD EPYC)."]}